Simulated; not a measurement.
{"formula": "ScHfZr2", "space_group": "R3m", "property": "magnetic ground state among collinear orders", "method": {"name": "r²SCAN", "program": "dft", "known_error": "On metals with no moment on V to Ni or in an f shell in our tests, it told rightly whether a magnet has a net moment or is an antiferromagnet in 4 of 7, gave moments to 7 of 18 that have no magnetic order, and made weak magnets' moments several times too large. Its competing phases and elements may have used any of our builds. Put on one zero, their energies agreed within 0.13 meV per atom in nine of ten, but about one magnetic run in fifty ended in another state."}, "notes": ["The moments are spins alone, and a site's is that within a sphere whose radius is about 0.4 of its atom's shortest bond.", "A label such as Zr1 counts that element's sites, in the structure's order.", "The values with spin–orbit coupling rest on a further run, with no atom moved and the spins started along c. All the others leave it out.", "The polarisation is averaged over about 0.1 eV."], "caution": "Some of these results are doubtful; see the notes after them.", "values": {"magnetic_order": "ferromagnetic", "kind_of_order_is_decided_in_this_method": true, "net_moment_μB_per_formula_unit": 0.64, "magnetisation_T": 0.079, "site_moments_μB": {"Sc": 0.31, "Hf": 0.04, "Zr1": 0.04}, "spin_polarisation_at_fermi_level_percent": 3, "with_spin_orbit": {"sizes_of_spin_moments_μB": {"Sc": 0.32}, "net_spin_moment_μB_per_formula_unit": 0.63}, "without_it_on_the_same_k_points": {"sizes_of_spin_moments_μB": {"Sc": 0.31}, "net_spin_moment_μB_per_formula_unit": 0.63}, "list_of_orders": [{"order": "parallel spins", "energy_meV_per_magnetic_atom": 0}, {"order": "spins opposed in none of the Sc–Sc pairs at 5.58 Å and all at 10.61 Å", "energy_meV_per_magnetic_atom": 5.8}, {"order": "spins opposed in all of the Sc–Sc pairs at 5.58 Å and none at 10.61 Å (0.3 μB on only half of the Sc)", "energy_meV_per_magnetic_atom": 9.1}, {"order": "no moments", "energy_meV_per_magnetic_atom": 15.6}]}, "structure": {"cell": {"a": 3.224, "c": 31.314}, "sites": [["Sc", "3a", 0, 0, 0], ["Hf", "3a", 0, 0, 0.1669], ["Zr", "3a", 0, 0, 0.5815], ["Zr", "3a", 0, 0, 0.7527]], "relaxed_in": "r²SCAN", "starting_structure": "a calculated one from the Alexandria database"}, "ground_state": {"method": "r²SCAN", "program": "dft", "energy_above_hull_meV_per_atom": 70}, "notes_on_the_results": {"notes": ["By their coarse meshes of k-points, the list's energies can be several meV off.", "DFT often gives a metal weak moments that the real one lacks, so this one's may not be real.", "This is the lowest state found from six collinear starts. The list's distances and energies, per Sc, are from rougher runs with fewer k-points, on the structure relaxed from parallel spins. With the full k-points, and relaxed only where that promised a gain, the best other state lies 6.5 meV per Sc higher."]}}